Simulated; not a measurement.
{"formula": "Nb3AsN", "space_group": "Cmcm", "property": "relaxed structure and formation energy", "method": {"name": "r²SCAN", "program": "dft", "known_error": "On compounds other than oxides and halides in our tests, it missed measured formation enthalpies by 0.06 eV per atom and volumes by 1.6% on average. Its competing phases and elements may have used any of our builds. Put on one zero, their energies agreed within 0.13 meV per atom in nine of ten, but about one magnetic run in fifty ended in another state."}, "notes": ["A learned potential took the relaxation's first steps, and DFT finished it. No distortion of lower symmetry was looked for, except any that an order of spins or orbitals brings, so the crystal may be unstable against one.", "The hull is built from a list of measured and predicted phases of these elements, in the same method. Most of those were relaxed by a learned potential and then loosely by DFT, which in a few left the potential's cell as it was.", "In our tests the cohesive energies of 22 transition metals missed by 0.4 eV per atom on average, and a compound carries its elements' errors in proportion.", "The states at the Fermi level are averaged over about 0.1 eV.", "A label such as Nb1 counts that element's sites, in the structure's order.", "The formation energy is relative to bcc Nb, black As (not its usual form) and N₂ molecules.", "Our list of phases has no other structure of this formula, so none was compared."], "structure": {"cell": {"a": 3.364, "b": 10.716, "c": 8.077}, "sites": [["Nb", "4c", 0, 0.054, 0.25], ["Nb", "8f", 0, 0.3704, 0.0501], ["As", "4c", 0, 0.746, 0.25], ["N", "4a", 0, 0, 0]], "relaxed_in": "r²SCAN", "before_relaxation": {"source": "a calculated one from the Open Quantum Materials Database", "space_group": "Cmcm", "cell": {"a": 3.349, "b": 10.897, "c": 8.121}, "sites": [["Nb", "4c", 0, 0.0546, 0.25], ["Nb", "8f", 0, 0.371, 0.051], ["As", "4c", 0, 0.7449, 0.25], ["N", "4a", 0, 0, 0]]}}, "values": {"formation_energy_eV_per_atom": -0.859, "energy_above_hull_meV_per_atom": 90, "cohesive_energy_eV_per_atom": 6.25, "band_gap_eV": 0.0, "states_at_fermi_level_per_eV_per_atom": 0.5, "unenhanced_sommerfeld_coefficient_mJ_per_K2_per_mol_of_atoms": 1.17, "density_g_per_cm3": 8.39, "volume_Å3_per_atom": 14.56, "magnetic_order": "none", "dimensions_of_bonding": 3, "is_polar": false, "nearest_neighbours_Å": {"Nb–N": 2.1, "Nb–As": 2.66}, "neighbours": {"Nb1": "2 N at 2.10 Å (148° apart), 2 As at 2.66 Å and 10 Nb (4 at 3.05, 4 at 3.06 and 2 at 3.36 Å) [1 more As at 3.30 Å]", "Nb2": "2 N at 2.22 Å (99° apart), 3 As (2 at 2.69 and 1 at 2.73 Å) and 10 Nb at 2.89 to 3.36 Å", "As": "8 Nb (2 at 2.66, 4 at 2.69 and 2 at 2.73 Å)", "N": "6 Nb (2 at 2.10 and 4 at 2.22 Å)"}, "lowest_mixture_of_other_formulas": [{"formula": "Nb2N", "space_group": "P-31m", "share_of_atoms": 0.6, "formation_energy_eV_per_atom": -1.052, "structure_is_from": "the Materials Project"}, {"formula": "NbAs", "space_group": "I4_1md", "share_of_atoms": 0.4, "formation_energy_eV_per_atom": -0.792, "structure_is_from": "the Materials Project"}], "energy_above_that_mixture_meV_per_atom": 90}, "notes_on_the_results": {"notes": ["Through its 2 As and 2 N, Nb1 shares edges with 6 Nb, and corners with 12 Nb (Nb–N/As–Nb 79 to 180°). Through its 3 As and 2 N, Nb2 shares edges with 9 Nb, and corners with 13 Nb (Nb–N/As–Nb 90 to 180°).", "No lower state came from starting with parallel spins."]}, "run_times": {"relaxation_and_ground_state": ["The learned potential PET-MAD, first guess at the structure, which DFT may not use (10 atoms): 11 s on 4 vCPUs (AMD EPYC).", "r²SCAN single point, 5 runs (10 atoms): from 11 s (288 k-points, light settings) to 22 s (600 k-points) on 4 vCPUs (Intel Xeon), summing to 94 s.", "r²SCAN relaxation, 2 runs (10 atoms): 10 s (288 k-points, 7 steps) and 14 s (600 k-points, 5 steps) on 16 vCPUs (Intel Xeon).", "r²SCAN single point with band energies (10 atoms, 288 k-points, bands at 274 k-points): 10 s on 16 vCPUs (Intel Xeon).", "Together these used 16 vCPU-minutes."]}}